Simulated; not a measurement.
{"formula": "LiMnIn2Cl5", "space_group": "Cmc2_1", "property": "orbital make-up of the electronic states", "method": {"name": "r²SCAN+U+rVV10 (U = 1.7 eV on Mn), with Löwdin's projections of the states", "program": "our DFT code", "known_error": "In our tests on eleven compounds of Cr to Ni, VASP's U, which acts on other orbitals than our DFT code's, gave the d states 1 to 9 points more of the valence edge, in one made the lowest empty state another band's, and moved the d states' centre up by up to 0.4 eV and the anion's p down by up to 0.6 in the five where those were compared, while another choice of orbitals often changes a share by 10 to 60% of itself."}, "notes": ["Our DFT code projects the states on free atoms' orbitals, made orthogonal by Löwdin's method, and our own script averages over energy, so counts and shares are approximate.", "A shell's centre is the mean energy of the middle 80% of its filled states, over all its element's atoms, and its marks are the means around their 10% and 90% points. Its count includes its share of the bonds, so a formally empty shell has one too.", "Energies are from the valence-band top, and states are counted down to −12 eV, or −17 for In 5s, In 5p and Cl 3p. A shell may have gaps between its marks, so its centre is a mean and needn't be a level. Weight in a distant band can pull a mark far out, and the centre too.", "The U lowers the filled states of the shell that it acts on and raises the empty ones, so these figures depend on its size.", "The shares of the highest filled and the lowest empty state are means over any states that are degenerate with them. Those within 0.3 eV can differ, since a flatter band nearby can outweigh that state.", "The rest of the states lies in shells that aren't named, such as most elements' outer s, or in no orbital, as between the atoms. Most metals' empty p shells aren't projected on, so their neighbours' counts and shares take in part of that weight.", "These states are calculated without spin–orbit coupling, which would split In 5p.", "The remaining notes are on the crystal's structure and ground state.", "In our tests on five chlorides and bromides, the gap in r²SCAN with a U was up to 1.5 eV too narrow.", "r²SCAN+U+rVV10 can choose the wrong magnetic order, or give one to a crystal that really has none."], "caution": "The crystal's structure or ground state is in some doubt; see the notes after the results.", "values": {"filled_shells": {"Mn 3d": {"electrons_per_atom": 5.2, "centre_eV": -3.88, "lower_mark_eV": -5.2, "upper_mark_eV": -1.8}, "In 5s": {"electrons_per_atom": 1.9, "centre_eV": -2.35, "lower_mark_eV": -5.3, "upper_mark_eV": -0.3}, "In 5p": {"electrons_per_atom": 0.8, "centre_eV": null, "lower_mark_eV": null, "upper_mark_eV": -1.7}, "Cl 3p": {"electrons_per_atom": 5.6, "centre_eV": -3.34, "lower_mark_eV": -4.9, "upper_mark_eV": -1.9}}, "shares_within_0.3_eV_of_the_valence_band_top_percent": {"In 5s": 52, "Cl 3p": 41, "In 5p": 4, "Mn 3d": 2, "the rest": 2}, "shares_within_0.3_eV_of_the_conduction_band_bottom_percent": {"In 5p": 81, "Cl 3p": 7, "In 5s": 2, "Mn 3d": 1, "the rest": 10}, "shares_of_the_highest_filled_state_percent": {"Cl 3p": 47, "In 5s": 46, "In 5p": 4, "Mn 3d": 1, "the rest": 2}, "shares_of_the_lowest_empty_state_percent": {"In 5p": 83, "Cl 3p": 6, "Mn 3d": 1, "the rest": 10}}, "structure": {"cell": {"a": 3.817, "b": 17.393, "c": 13.578}, "sites": [["Li", "4a", 0, 0.0493, 0], ["Mn", "4a", 0, 0.2958, 0.4235], ["In", "4a", 0, 0.3632, 0.13], ["In", "4a", 0, 0.3986, 0.7713], ["Cl", "4a", 0, 0.0068, 0.6539], ["Cl", "4a", 0, 0.1517, 0.4439], ["Cl", "4a", 0, 0.1837, 0.0492], ["Cl", "4a", 0, 0.2141, 0.8007], ["Cl", "4a", 0, 0.4462, 0.401]], "relaxed_in": "r²SCAN+U+rVV10 (U = 1.7 eV on Mn)", "starting_structure": "a calculated one from the Alexandria database"}, "ground_state": {"method": "r²SCAN+U+rVV10", "program": "our DFT code", "energy_above_hull_meV_per_atom": 36, "magnetic_order": "antiferromagnetic", "kind_of_order_is_decided_in_this_method": false}, "notes_on_the_results": {"notes": ["Part of In 5p lies far down, among the s bands, which pull its lower mark down to −15.5 eV, and can pull its centre too, which comes out at −5.61 eV, so neither is given as a value.", "The remaining notes are on the crystal's structure and ground state.", "The magnetic order is undecided, since the lowest states are too close to rank with confidence."]}, "run_times": {"this_property": ["Our DFT code, r²SCAN+U+rVV10 single point with density of states (18 atoms, 147 k-points, 900-point k-mesh for the density of states, spin-polarised): 5.0 min on 16 vCPUs (AMD EPYC)."]}}